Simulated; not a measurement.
{"formula": "BaCa3F8", "space_group": "Pm-3m", "property": "infrared spectrum", "method": {"name": "r²SCAN, from the harmonic vibrations at Γ and the Born charges", "program": "dft", "known_error": "In our tests of r²SCAN on 200 measured infrared and Raman lines of 41 crystals, half of the frequencies were within 1.6% and nine in ten within 7%, soft ones worst, but no intensity was compared with a measurement."}, "notes": ["By symmetry, the optical modes are A1g + Eg + 2T2g, seen in Raman spectra alone; 4T1u, seen in infrared spectra alone; and A2u + Eu + T1g + 2T2u, seen in neither.", "Only a few kinds of bond are examined in naming a mode's motion, so it may also stretch others.", "The lines are at their harmonic, transverse frequencies. Stability away from Γ wasn't calculated. Intensities are areas, averaged over directions and for a mole of the formula as it's written. A relative one has the largest as 100, and is null where symmetry forbids the line. Only the main shares of the kinetic energy are given.", "The remaining notes are on the crystal's structure and ground state.", "The gap of a halide in r²SCAN is typically 25 to 35% too narrow, by our tests."], "values": {"infrared_active_lines": 4, "strongest_line_cm-1": 213, "its_intensity_km_per_mol": 2620, "total_intensity_km_per_mol": 3177, "highest_polar_longitudinal_frequency_cm-1": 434, "lines": [{"frequency_cm-1": 80, "symmetry": "Eu", "relative_intensity": null, "raman_active": false, "kinetic_energy": "F 100%", "motion": "stretches Ca–F"}, {"frequency_cm-1": 132, "symmetry": "T1u", "relative_intensity": 0, "raman_active": false, "kinetic_energy": "Ba 53%, Ca 35%"}, {"frequency_cm-1": 132, "symmetry": "T1g", "relative_intensity": null, "raman_active": false, "kinetic_energy": "F 100%", "motion": "stretches Ca–F"}, {"frequency_cm-1": 182, "symmetry": "T2u", "relative_intensity": null, "raman_active": false, "kinetic_energy": "Ca 99%"}, {"frequency_cm-1": 198, "symmetry": "T2g", "relative_intensity": null, "raman_active": true, "kinetic_energy": "F 100%"}, {"frequency_cm-1": 202, "symmetry": "A2u", "relative_intensity": null, "raman_active": false, "kinetic_energy": "F 100%"}, {"frequency_cm-1": 213, "symmetry": "T1u", "relative_intensity": 100, "raman_active": false, "kinetic_energy": "F 54%, Ca 42%", "motion": "stretches Ca–F"}, {"frequency_cm-1": 276, "symmetry": "T1u", "relative_intensity": 16, "raman_active": false, "kinetic_energy": "Ca 90%", "motion": "stretches Ca–F"}, {"frequency_cm-1": 291, "symmetry": "T2u", "relative_intensity": null, "raman_active": false, "kinetic_energy": "F 99%", "motion": "stretches Ca–F"}, {"frequency_cm-1": 310, "symmetry": "T2g", "relative_intensity": null, "raman_active": true, "kinetic_energy": "F 100%"}, {"frequency_cm-1": 330, "symmetry": "T1u", "relative_intensity": 5, "raman_active": false, "kinetic_energy": "F 90%"}, {"frequency_cm-1": 358, "symmetry": "Eg", "relative_intensity": null, "raman_active": true, "kinetic_energy": "F 100%", "motion": "stretches Ca–F"}, {"frequency_cm-1": 401, "symmetry": "A1g", "relative_intensity": null, "raman_active": true, "kinetic_energy": "F 100%"}]}, "structure": {"cell": {"a": 5.643}, "sites": [["Ba", "1a", 0, 0, 0], ["Ca", "3c", 0, 0.5, 0.5], ["F", "8g", 0.2632, 0.2632, 0.2632]], "relaxed_in": "r²SCAN", "starting_structure": "a calculated one from the Alexandria database"}, "ground_state": {"method": "r²SCAN", "program": "dft", "energy_above_hull_meV_per_atom": 57, "magnetic_order": "none"}, "notes_on_the_results": {"notes": ["The Born charges, as means over directions and each element's atoms, are 2.56 for Ba, 2.37 for Ca and −1.21 for F. A flat surface's strongest phonon polariton, at which the permittivity is −1, lies at 385 cm⁻¹."]}, "run_times": {"this_property": ["r²SCAN DFPT Γ-point phonons, permittivity and Born charges with their ground state (12 atoms, 54 k-points, further k-points of its own for the field's response): 43 s on 4 vCPUs (Intel Xeon)."]}}